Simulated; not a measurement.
{"formula": "AlP", "crystal": "AlP", "space_group": "F-43m", "property": "how much a point defect lowers the lattice thermal conductivity", "of": {"defect": "F on P's site", "site": "4c (0.25, 0.25, 0.25)", "charge": 2, "unpaired_electrons": 0, "guest's_distance_from_that_site_in_r²SCAN_Å": 0.84, "masses_amu": {"F": 19.0, "P": 31.0}, "1e20_per_cm3_as_percent_of_the_atoms": 0.2}, "series": ["Defects on P's site in AlP, at a charge of +2, as scatterers of heat", "F on P's site in AlP, at each charge, as a scatterer of heat", "F on P's site in different crystals, at a charge of +2, as a scatterer of heat"], "method": {"programs": "VASP 6.6.1 for the forces, phono3py 4.13 for three-phonon scattering and the Boltzmann equation, FourPhonon 1.3 for four-phonon scattering, and our own scripts for the sum over the three lowest branches, isotope scattering (by Tamura's formula), relaxations, force constants and T-matrix", "steps": ["The defect's spin and starting structure were taken from a separate search of ours in VASP, among several structures. By that search's energies in r²SCAN, set against HSE06's band edges, this is its stable charge for Fermi levels from 0 to 1.19 eV above the valence-band top, in a gap of 2.28 eV.", "It was relaxed in r²SCAN in supercells of 64 and 216 sites, and from r²SCAN's structure in HSE06 and in PBEsol in 64, each at that method's own lattice constants, in a uniform background charge. Since one k-point can distort a defect in the small supercell, r²SCAN relaxed it there with 4 symmetric ones, and the force that one alone then leaves was taken out of the other two methods' relaxations. Its distances and stretching constants are given for the large supercell in r²SCAN, and for the small one in the other two.", "In each of those, force constants were calculated for the guest and its first neighbours, and for any far-moved or spin-bearing atoms and their neighbours, by moves of ±0.02 Å, with symmetry used for equivalent atoms. In r²SCAN's small supercell that was done for the nearest 19 atoms, out to about the second neighbours, and every method takes the outer ones' part from there. HSE06 and PBEsol take the change from the small supercell to the large one from r²SCAN. Further out, to about 11 Å, the change in the force constants comes from the defect's strain and the pure crystal's third-order constants.", "Each phonon's rate of scattering is the T-matrix's, which holds to all orders for one defect in an endless crystal (after Mingo and others, 2010). It's averaged over the defect's orientations, multiplied by the concentration, and added to the phonon's other rates. A rate that is given for a frequency is a weighted mean over the phonons within about 12% of it, each scaled to it as the fourth power (or within about 20% and as the square, for the pure crystal's). So near a sharp resonance it can be far from the rate at that very frequency. Mass and bonds interfere, so their separate parts don't add up to the whole. A resonance here is a frequency at which one scattering channel's phase shift rises through an odd multiple of π/2, where that channel scatters as strongly as it can. It may be sharp or very broad, and is counted only if the shift goes on by at least 0.1π before it falls back. The shifts are found with the crystal's spectrum smoothed over about 0.2% of its highest frequency, so a resonance that needs a sharper feature of that spectrum, such as a flat band's edge, isn't counted. In 200 tests on coarser grids of frequencies and wavevectors, 96% gave the same result within 3%. In the others the lowest resonance moved by up to 60%, or was found on only one grid.", "The pure crystal was relaxed in each method, at 0 K and with no thermal expansion. HSE06's was relaxed in r²SCAN with the hybrid's change in the forces and stress added, as found in a supercell of 64 atoms.", "Its harmonic force constants come from moving each atom by ±0.02 Å, in r²SCAN in a supercell of 216 atoms. HSE06's and PBEsol's are those, plus the method's own difference from r²SCAN in 64 atoms. Each supercell has one k-point, away from Γ, and a cutoff of 420 eV. The dipoles' long-range part has VASP's Born charges in PBEsol, and the electronic permittivity in r²SCAN from our DFT code. It's multiplied by 1.00 in HSE06 and 0.90 in PBEsol, as fitted to their distant force constants.", "Its third- and fourth-order constants were fitted to the forces in small, randomly shaken supercells, in r²SCAN and in PBEsol. HSE06 has no fit of its own. It takes r²SCAN's, with the third order multiplied by 1.00, the ratio of the two methods' cubic forces in one shaken supercell.", "The conductivity is the lattice's alone, with three-phonon, four-phonon and natural isotope scattering, and is a mean over directions unless one is named. Relaxation times were summed over a mesh of 29,791 wavevectors, except in the three lowest branches, which our own script summed over 6,000 distinct ones that crowd towards Γ. There the three- and four-phonon rates are interpolated, with the three-phonon ones near Γ calculated on meshes two and four times as fine. For longer waves than were calculated, both are taken to fall as the square of the frequency. What the full solution of the Boltzmann equation adds to the relaxation times' result was taken from a mesh of 9,261 wavevectors, and the tunnelling between branches was added."], "known_error": "This method missed our pass mark against measurements at 300 K. For 11 impurities that give few free carriers, r²SCAN's added thermal resistivity is typically off by a factor of 1.6, either way, where the mark was 1.5. The worst three are off by 2.5 to 3, and the conductivity itself typically by 22%. Of 21 pairs of their samples that differ clearly, 15 are in the right order. A twelfth impurity gave no result. It's much worse for dopants that give free carriers. For five in Si, 3C-SiC and GaN, the measured added resistivity is typically four times r²SCAN's, and can be far more, probably because the carriers' own scattering is left out. So these values aren't those of a crystal with that many free carriers. The change in the force constants is cut off beyond the nearest atoms, in every method alike. Against r²SCAN's own forces for a frozen sound wave, on ten dopants, that put the bonds' part of the scattering off by about 10% in the middle of the acoustic band, and by a typical factor of 1.5 (2.7 at worst) at the lowest frequencies tested, either way. Against published calculations of 12 defects, r²SCAN's added resistivity is within 40% for nine. For three shallow dopants it's about two to four times smaller than theirs, which we haven't explained."}, "results": {"r²SCAN": {"mean_conductivity_at_300_K_without_free_carriers_W_per_m_K": {"pure": 107, "1e17 per cm³": 107, "1e18 per cm³": 105, "1e19 per cm³": 86.5, "1e20 per cm³": 42.4, "1e21 per cm³": 15.3}, "defects_per_cm3_that_lower_it_by": {"a tenth": 4.3e+18, "half": 5.5e+19}, "with_1e20_defects_per_cm3": {"fall_at_300_K_percent": 61, "added_thermal_resistivity_at_300_K_m_K_per_kW": 14, "conductivity_at_300_K_with_part_of_the_scattering_W_per_m_K": {"the change of mass alone": 99.4, "the change of the bonds alone": 41.7}, "other_conductivities_W_per_m_K": {"at 200 K": {"pure": 195, "with_defects": 59.1}, "at 400 K": {"pure": 73.8, "with_defects": 34.3}, "at 600 K": {"pure": 44.3, "with_defects": 25.2}, "with boundaries that limit free paths to 20 nm, at 300 K": {"pure": 14.5, "with_defects": 9.58}, "with boundaries that limit free paths to 100 nm, at 300 K": {"pure": 37.5, "with_defects": 17.1}, "with boundaries that limit free paths to 1000 nm, at 300 K": {"pure": 76.3, "with_defects": 27.1}}, "below_which_half_of_the_heat_is_carried_by_relaxation_times_at_300_K": {"frequency_THz": {"pure": 3.4}, "free_path_nm": {"pure": 190}}, "mean_scattering_rates_of_phonons_at_300_K_per_ns": {"1 THz": {"by_the_defects": 0.4, "by_their_mass_alone": 0.0064, "by_their_bonds_alone": 0.41, "in_the_pure_crystal": 2.7}, "1.5 THz": {"by_the_defects": 2.4, "by_their_mass_alone": 0.034, "by_their_bonds_alone": 2.5, "in_the_pure_crystal": 5.5}, "2 THz": {"by_the_defects": 10, "by_their_mass_alone": 0.12, "by_their_bonds_alone": 11, "in_the_pure_crystal": 6.9}, "3 THz": {"by_the_defects": 100, "by_their_mass_alone": 0.81, "by_their_bonds_alone": 140, "in_the_pure_crystal": 25}, "4 THz": {"by_the_defects": 140, "by_their_mass_alone": 4.0, "by_their_bonds_alone": 140, "in_the_pure_crystal": 40}, "6 THz": {"by_the_defects": 130, "by_their_mass_alone": 9.1, "by_their_bonds_alone": 120, "in_the_pure_crystal": 56}}}, "lowest_resonance": {"frequency_THz": 6.6}, "the_guest's_neighbours": [{"to": "2 Al", "distance_Å": 1.91, "stretching_constant_eV_per_Å2": 2.4}, {"to": "2 Al", "distance_Å": 3.5, "stretching_constant_eV_per_Å2": -0.4}], "P's_neighbours_in_the_pure_crystal": [{"to": "4 Al", "distance_Å": 2.37, "stretching_constant_eV_per_Å2": 6.3}], "principal_stiffnesses_against_moving_that_atom_alone_eV_per_Å2": {"F": [3.0, 3.9, 6.9], "P in the pure crystal": [12.5, 12.5, 12.5]}}, "HSE06": {"mean_conductivity_at_300_K_without_free_carriers_W_per_m_K": {"pure": 107, "1e17 per cm³": 107, "1e18 per cm³": 104, "1e19 per cm³": 86.0, "1e20 per cm³": 42.4, "1e21 per cm³": 15.4}, "defects_per_cm3_that_lower_it_by": {"a tenth": 4.3e+18, "half": 5.6e+19}, "with_1e20_defects_per_cm3": {"fall_at_300_K_percent": 60, "added_thermal_resistivity_at_300_K_m_K_per_kW": 14, "conductivity_at_300_K_with_part_of_the_scattering_W_per_m_K": {"the change of mass alone": 99.3, "the change of the bonds alone": 41.5}, "other_conductivities_W_per_m_K": {"at 200 K": {"pure": 194, "with_defects": 59.2}, "at 400 K": {"pure": 73.2, "with_defects": 34.2}, "at 600 K": {"pure": 44.3, "with_defects": 25.2}, "with boundaries that limit free paths to 20 nm, at 300 K": {"pure": 14.3, "with_defects": 9.44}, "with boundaries that limit free paths to 100 nm, at 300 K": {"pure": 36.7, "with_defects": 16.8}, "with boundaries that limit free paths to 1000 nm, at 300 K": {"pure": 75.0, "with_defects": 26.8}}, "below_which_half_of_the_heat_is_carried_by_relaxation_times_at_300_K": {"frequency_THz": {"pure": 3.2}, "free_path_nm": {"pure": 220}}, "mean_scattering_rates_of_phonons_at_300_K_per_ns": {"1 THz": {"by_the_defects": 0.41, "by_their_mass_alone": 0.0065, "by_their_bonds_alone": 0.41, "in_the_pure_crystal": 2.7}, "1.5 THz": {"by_the_defects": 2.5, "by_their_mass_alone": 0.035, "by_their_bonds_alone": 2.6, "in_the_pure_crystal": 5.5}, "2 THz": {"by_the_defects": 10, "by_their_mass_alone": 0.12, "by_their_bonds_alone": 11, "in_the_pure_crystal": 6.8}, "3 THz": {"by_the_defects": 100, "by_their_mass_alone": 0.84, "by_their_bonds_alone": 140, "in_the_pure_crystal": 24}, "4 THz": {"by_the_defects": 140, "by_their_mass_alone": 4.1, "by_their_bonds_alone": 130, "in_the_pure_crystal": 42}, "6 THz": {"by_the_defects": 140, "by_their_mass_alone": 9.4, "by_their_bonds_alone": 130, "in_the_pure_crystal": 55}}}, "lowest_resonance": {"frequency_THz": 6.5}, "the_guest's_neighbours": [{"to": "2 Al", "distance_Å": 1.92, "stretching_constant_eV_per_Å2": 2.1}, {"to": "2 Al", "distance_Å": 3.48, "stretching_constant_eV_per_Å2": -0.4}], "P's_neighbours_in_the_pure_crystal": [{"to": "4 Al", "distance_Å": 2.37, "stretching_constant_eV_per_Å2": 6.5}], "principal_stiffnesses_against_moving_that_atom_alone_eV_per_Å2": {"F": [3.0, 3.9, 6.3], "P in the pure crystal": [12.7, 12.7, 12.7]}}, "PBEsol": {"mean_conductivity_at_300_K_without_free_carriers_W_per_m_K": {"pure": 84.3, "1e17 per cm³": 84.0, "1e18 per cm³": 82.0, "1e19 per cm³": 68.6, "1e20 per cm³": 36.3, "1e21 per cm³": 13.7}, "defects_per_cm3_that_lower_it_by": {"a tenth": 4.4e+18, "half": 6.7e+19}, "with_1e20_defects_per_cm3": {"fall_at_300_K_percent": 57, "added_thermal_resistivity_at_300_K_m_K_per_kW": 16, "conductivity_at_300_K_with_part_of_the_scattering_W_per_m_K": {"the change of mass alone": 80.1, "the change of the bonds alone": 36.0}, "other_conductivities_W_per_m_K": {"at 200 K": {"pure": 153, "with_defects": 51.3}, "at 400 K": {"pure": 57.6, "with_defects": 28.9}, "at 600 K": {"pure": 34.6, "with_defects": 20.8}, "with boundaries that limit free paths to 20 nm, at 300 K": {"pure": 12.0, "with_defects": 8.21}, "with boundaries that limit free paths to 100 nm, at 300 K": {"pure": 28.6, "with_defects": 14.3}, "with boundaries that limit free paths to 1000 nm, at 300 K": {"pure": 57.2, "with_defects": 22.6}}, "below_which_half_of_the_heat_is_carried_by_relaxation_times_at_300_K": {"frequency_THz": {"pure": 2.6}, "free_path_nm": {"pure": 310}}, "mean_scattering_rates_of_phonons_at_300_K_per_ns": {"1 THz": {"by_the_defects": 0.57, "by_their_mass_alone": 0.0081, "by_their_bonds_alone": 0.57, "in_the_pure_crystal": 3.0}, "1.5 THz": {"by_the_defects": 3.6, "by_their_mass_alone": 0.044, "by_their_bonds_alone": 3.8, "in_the_pure_crystal": 6.0}, "2 THz": {"by_the_defects": 16, "by_their_mass_alone": 0.16, "by_their_bonds_alone": 18, "in_the_pure_crystal": 7.8}, "3 THz": {"by_the_defects": 150, "by_their_mass_alone": 1.4, "by_their_bonds_alone": 170, "in_the_pure_crystal": 37}, "4 THz": {"by_the_defects": 120, "by_their_mass_alone": 6.5, "by_their_bonds_alone": 120, "in_the_pure_crystal": 71}, "6 THz": {"by_the_defects": 150, "by_their_mass_alone": 12, "by_their_bonds_alone": 130, "in_the_pure_crystal": 87}}}, "lowest_resonance": {"frequency_THz": 6.0}, "the_guest's_neighbours": [{"to": "2 Al", "distance_Å": 1.92, "stretching_constant_eV_per_Å2": 2.5}, {"to": "2 Al", "distance_Å": 3.47, "stretching_constant_eV_per_Å2": -0.4}], "P's_neighbours_in_the_pure_crystal": [{"to": "4 Al", "distance_Å": 2.37, "stretching_constant_eV_per_Å2": 6.3}], "principal_stiffnesses_against_moving_that_atom_alone_eV_per_Å2": {"F": [2.6, 3.6, 6.6], "P in the pure crystal": [11.8, 11.8, 11.8]}}}, "agreement": "At 300 K, 1e20 of these defects per cm³ lower the mean conductivity by 61% in r²SCAN, 60% in HSE06 and 57% in PBEsol. So the methods agree closely on the added resistivity, whose largest value is 1.10 times the smallest. Beside that of the P that it replaces, the guest's mean stiffness is 63% lower in r²SCAN, 65% lower in HSE06 and 64% lower in PBEsol. In every method the change of the bonds alone scatters more than that of mass. The lowest resonance is at 6.6 THz in r²SCAN, 6.5 THz in HSE06 and 6.0 THz in PBEsol.", "structure": {"host": {"cell_in_Å": {"r²SCAN": {"a": 5.473}, "HSE06": {"a": 5.47}, "PBEsol": {"a": 5.471}}, "sites_in_r²SCAN": [["Al", "4a", 0.0, 0.0, 0.0], ["P", "4c", 0.25, 0.25, 0.25]], "starting_structure": "a measured one from the Crystallography Open Database"}, "the_guest's_place_in_r²SCAN_as_fractions_of_the_cell": [0.25, 0.097, 0.25], "nearby_atoms_in_r²SCAN_in_Å_from_the_guest_with_x_along_a_and_y_in_the_plane_of_a_and_b": [["F", 0.0, 0.0, 0.0], ["Al", -1.27, -0.66, -1.27], ["Al", 1.27, -0.66, 1.27], ["P", -2.73, -1.92, 0.04], ["P", -0.04, -1.92, 2.73], ["P", 2.73, -1.92, -0.04], ["P", 0.04, -1.92, -2.73], ["Al", 1.7, 2.54, -1.7], ["Al", -1.7, 2.54, 1.7], ["P", -2.61, 0.82, -2.61], ["P", 2.61, 0.82, 2.61], ["Al", 1.39, -3.33, -1.39], ["Al", -1.39, -3.33, 1.39], ["P", 2.76, 0.81, -2.76], ["P", -2.76, 0.81, 2.76]]}, "notes": {"on all the methods": ["These values are for this defect alone, spread at random, with no clusters or precipitates. The higher concentrations may be far more than the crystal can dissolve.", "A charged defect comes with free carriers or with other defects that balance its charge, and their own scattering is left out, as is any heat that carriers conduct. For a shallow dopant, the free carriers can scatter more than the dopant does.", "The charge's pull on the ions is included only within the supercell. In 16 tests in r²SCAN, carrying it on to 11 Å by Coulomb's law typically raised the added resistivity by about 10% (from −4 to +21%), so it's probably a little low here, unless other charges screen that pull. The rates at the lowest frequencies typically rose by half, and at most nearly threefold, while some others fell. In 56 more tests it moved the lowest resonance by over 10% in about a tenth, and at most by a factor of two.", "In r²SCAN the guest has moved 0.8 Å off the site of the P that it replaces, so it isn't a plain substitution.", "Spin–orbit coupling is left out.", "In r²SCAN, the added resistivity at 1e20 per cm³ changes by 0.16% without the finest mesh of wavevectors, by relaxation times, and by 0.3% if the second neighbours' own force constants come from the strain alone.", "The pure crystal's own force constants and scattering rates were calculated once beforehand, in 86 core-hours, which the runs below leave out.", "VASP prints its BRMIX warning once in a charged cell's first, rough run, since that starts from neutral atoms' density. That one is harmless."]}, "run_times": ["r²SCAN relaxation in VASP, 2 runs (64 to 216 atoms): 439 to 572 s each on 32 vCPUs (AMD EPYC, Intel Xeon).", "r²SCAN relaxation in VASP (64 atoms): 39 s on 16 vCPUs (AMD EPYC).", "r²SCAN force constants in VASP (64 atoms): 1,006 s on 16 vCPUs (AMD EPYC).", "the change in the force constants, and the supercell's stability, 4 runs: 1 to 2 s each on 4 vCPUs (AMD EPYC, Intel Xeon).", "r²SCAN force constants in VASP, 5 runs (216 atoms): 978 to 2,190 s each on 32 vCPUs (AMD EPYC, Intel Xeon).", "the T-matrix, and the Boltzmann equation in phono3py, 3 runs: 286 to 474 s each on 16 vCPUs (AMD EPYC, Intel Xeon).", "the scattering's phase shifts, for any resonances, 3 runs: 72 to 77 s each on 16 vCPUs (Intel Xeon).", "HSE06 relaxation in VASP (64 atoms): 255 s on 16 vCPUs (AMD EPYC).", "HSE06 force constants in VASP, 2 runs (64 atoms): 553 to 1,598 s each on 16 vCPUs (AMD EPYC).", "PBEsol relaxation in VASP (64 atoms): 72 s on 16 vCPUs (AMD EPYC).", "PBEsol force constants in VASP (64 atoms): 316 s on 16 vCPUs (AMD EPYC)."]}